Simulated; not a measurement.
{"formula": "Sr3SbP", "space_group": "Pnma", "property": "spin–orbit splittings at the band edges", "method": {"name": "r²SCAN with spin–orbit coupling", "program": "dft", "known_error": "In our tests on 11 semiconductors with no atom heavier than tellurium, r²SCAN's split-off energies were typically 5% under the measured ones (in Carrier and Wei, arXiv:cond-mat/0403409), while its gaps are usually too narrow, and its spin splittings have had only one test against measurement (Sakano et al., arXiv:1205.3005)."}, "notes": ["The bands, and so the gap, were made self-consistent with spin–orbit coupling, with no atom moved.", "The crystal has an inversion, which with time reversal keeps every level twofold, so no band's spins are split.", "The remaining notes are on the crystal's structure and ground state.", "The gap in r²SCAN+rVV10 is typically 20 to 30% too narrow, by our tests."], "caution": "Some of these results are doubtful; see the notes after them.", "values": {"r²SCAN_gap_without_the_coupling_eV": 1.48, "r²SCAN_gap_with_the_coupling_eV": 1.42, "valence_top_at": "Γ", "conduction_bottom_at": "Γ", "valence_spin_splitting_meV": 0, "valence_spin_splitting_coefficient_α_eV_Å": 0, "conduction_spin_splitting_meV": 0, "conduction_spin_splitting_coefficient_α_eV_Å": 0}, "structure": {"cell": {"a": 8.293, "b": 11.159, "c": 7.808}, "sites": [["Sr", "4c", 0.0502, 0.25, 0.117], ["Sr", "8d", 0.1942, 0.0588, 0.6906], ["Sb", "4c", 0.428, 0.25, 0.9783], ["P", "4a", 0, 0, 0]], "relaxed_in": "r²SCAN+rVV10", "starting_structure": "a guess, made by putting other elements into another crystal's structure, and relaxing or resizing it with learned potentials"}, "ground_state": {"method": "r²SCAN+rVV10", "program": "dft", "energy_above_hull_meV_per_atom": 0, "magnetic_order": "none"}, "notes_on_the_results": {"notes": ["Without the coupling, the valence edge at Γ has three levels within 131 meV. With it, the second pair of levels there lies 79 meV lower than the first, and the third 243 meV lower. The closest fit to one threefold level has a split-off energy of 182 meV. That doesn't count as a value, since without the coupling another level lies only 242 meV beyond them, and may be among those pairs.", "Without the coupling, the conduction edge isn't a threefold level that lies clear of the other bands, so it gets no split-off energy.", "The remaining notes are on the crystal's structure and ground state.", "Learned potentials relaxed some other structures of this formula and put them higher, and DFT didn't calculate them, so one may still be lower."]}, "run_times": {"this_property": ["r²SCAN single point (20 atoms, 18 k-points): 22 s on 4 vCPUs (AMD EPYC).", "r²SCAN single point (20 atoms, 72 k-points): 13 s on 16 vCPUs (AMD EPYC).", "r²SCAN single point with band energies (20 atoms, 18 k-points, bands at 44 k-points): 21 s on 16 vCPUs (AMD EPYC).", "r²SCAN single point with band energies (20 atoms, 18 k-points, bands at 4 k-points): 20 s on 4 vCPUs (AMD EPYC).", "r²SCAN+SOC single point with band energies (20 atoms, 18 k-points, with a search for the band edges over many further k-points): 39 s on 16 vCPUs (AMD EPYC).", "Together these used 22 vCPU-minutes."]}}